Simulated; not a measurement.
{"formula": "CrFeAl", "space_group": "I4mm", "property": "electric field gradients and quadrupole couplings", "method": {"name": "r²SCAN", "program": "dft", "known_error": "In our tests on 74 crystals, none a known magnet or with a U, 83 quadrupole couplings lay typically 10% from the measured ones, but small ones can be far off, and in four salts with nearly degenerate d orbitals Fe's Mössbauer splittings were mostly 1.6 to 3 times too large."}, "notes": ["The gradients are for atoms at rest. Vzz is the tensor's principal value of largest size. A coupling is the size of eQVzz/h, for the isotope's tabulated quadrupole moment Q (Stone, IAEA, INDC(NDS)-0833, 2021).", "The gradients are those of the magnetic state, whose order, uneven filling of the orbitals or slight distortion can give a site a gradient or an asymmetry that the structure's symmetry forbids. Where it makes a site's atoms differ, the largest is given. An NQR line leaves out the hyperfine field of that order, which would split it.", "The remaining notes are on the crystal's structure and ground state.", "r²SCAN puts the magnetic metals Cr, Fe and Co too low in energy beside many of their compounds, so one that has been made can seem unstable, most of all where that element is among its competing phases.", "r²SCAN can give a metal moments that are too large, or that the real one lacks, and can choose the wrong order."], "caution": "Some of these results are doubtful; see the notes after them.", "structure": {"cell": {"a": 2.891, "c": 9.066}, "sites": [["Cr", "2a", 0, 0, 0], ["Fe", "2a", 0, 0, 0.3431], ["Al", "2a", 0, 0, 0.6851]], "relaxed_in": "r²SCAN", "starting_structure": "a calculated one from the Alexandria database"}, "values": {"sites": {"Cr": {"Vzz_1e21_V_per_m2": -2.11, "asymmetry": 0.6, "isotope": "53Cr", "quadrupole_coupling_size_MHz": 7.65, "highest_NQR_line_MHz": 4.05}, "Fe": {"Vzz_1e21_V_per_m2": -3.58, "asymmetry": 0.45}, "Al": {"Vzz_1e21_V_per_m2": -0.71, "asymmetry": 0.14, "Vzz_axis": "along c", "isotope": "27Al", "quadrupole_coupling_size_MHz": 2.53, "highest_NQR_line_MHz": 0.756}}}, "ground_state": {"method": "r²SCAN", "program": "dft", "energy_above_hull_meV_per_atom": 185, "magnetic_order": "antiferromagnetic"}, "notes_on_the_results": {"notes": ["By Löwdin's projections, Al's p orbital along the axis of Vzz holds 0.95 electrons, and the two across it 0.81 each on average. These counts move charge from anions to cations, so they compare only between sites with like neighbours, and to about 0.03 electron. In our tests an imbalance of under 0.2 electron followed the gradient poorly.", "At Cr and Fe, a coarser mesh of k-points may change the gradient by up to a quarter, or by 0.04 × 10²¹ V/m² where it is small.", "The remaining notes are on the crystal's structure and ground state.", "In its magnetic order, a distortion strains the crystal by up to 0.3%, which is averaged out in the structure that is given."]}, "run_times": {"this_property": ["r²SCAN single point with electric field gradients, 2 runs (6 atoms, spin-polarised): 74 s (2,352 k-points) and 2.3 min (5,400 k-points) on 16 vCPUs (AMD EPYC).", "r²SCAN single point (6 atoms, 3,200 k-points, spin-polarised): 1.7 min on 16 vCPUs (AMD EPYC).", "Together these used 84 vCPU-minutes."]}}